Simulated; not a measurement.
{"formula": "LuPt2Si2", "space_group": "P4/nmm", "property": "Bader charges", "method": {"name": "r²SCAN, with Bader's analysis of the density", "program": "our DFT code", "known_error": "In our tests on over 100 crystals, our DFT code's and VASP's mean charges of an element differed by 0.01 e in the median, and by about 0.3 e at most, in perchlorates, where our DFT code's match a calculation with all the electrons."}, "notes": ["Sites are numbered by element in the order of the structure's list, and are given only where an element's atoms differ by 0.05 e or more.", "A Bader charge is not an oxidation state: in a salt it's usually smaller, and in an alloy it also counts how the atoms share the space.", "Our own script averages the atoms' charges, and gives any maximum of the density on a bond between two like atoms of a non-metal or metalloid to those atoms.", "Electrons between the atoms, as in an electride, count as an atom's unless the density has a maximum there.", "The values leave out spin–orbit coupling."], "values": {"mean_charges_e": {"Lu": 1.8, "Pt": -1.95, "Si": 1.05}, "charges_of_unlike_sites_e": {"Pt1": -1.36, "Pt2": -2.55, "Si1": 1.2, "Si2": 0.91}, "mean_basin_volumes_Å3": {"Lu": 14.3, "Pt": 23.6, "Si": 11.1}}, "structure": {"origin_choice": 2, "cell": {"a": 4.091, "c": 10}, "sites": [["Lu", "2c", 0.25, 0.25, 0.2489], ["Pt", "2a", 0.75, 0.25, 0], ["Pt", "2c", 0.25, 0.25, 0.6279], ["Si", "2b", 0.75, 0.25, 0.5], ["Si", "2c", 0.25, 0.25, 0.8632]], "relaxed_in": "r²SCAN", "starting_structure": "a calculated one from the Open Quantum Materials Database"}, "ground_state": {"method": "r²SCAN", "program": "our DFT code", "energy_above_hull_meV_per_atom": 0, "magnetic_order": "none"}, "run_times": {"this_property": ["Our DFT code, r²SCAN single point with Bader charges (10 atoms, 576 k-points): 45 s on 4 vCPUs (AMD EPYC)."]}}